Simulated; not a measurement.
{"formula": "C12H17NO2S4", "space_group": "P-1", "property": "effective masses", "method": {"name": "r²SCAN+rVV10 without spin–orbit coupling or phonons, as the bare bands' conductivity masses, averaged over each edge's carriers at 300 K", "program": "The DFT code and BoltzTraP2 26.3.1"}, "notes": ["A carrier's mass is the harmonic mean over directions.", "The distance to the next band is the least at one k-point, among the states within 0.1 eV of the edge.", "Coordinates of k are in the reciprocal axes of the conventional cell.", "The remaining notes are on the crystal's structure and ground state.", "In a crystal of molecules, the gap in r²SCAN+rVV10 was typically 35 to 45% narrower than by G₀W₀ in our tests."], "structure": {"cell": {"a": 7.292, "b": 8.92, "c": 11.083, "alpha": 99.43, "beta": 90.13, "gamma": 98.43}, "sites": [["C", "2i", -0.0123, 0.2256, 0.4138], ["C", "2i", 0.1604, 0.6403, 0.9026], ["C", "2i", 0.1601, 0.2499, 0.4926], ["C", "2i", 0.1747, 0.211, 0.8645], ["C", "2i", 0.2403, 0.3987, 0.5444], ["C", "2i", 0.2461, 0.1268, 0.5146], ["C", "2i", 0.2872, 0.2387, 0.9832], ["C", "2i", 0.3348, 0.166, 0.2132], ["C", "2i", 0.368, 0.6854, 0.8969], ["C", "2i", 0.4009, 0.424, 0.6163], ["C", "2i", 0.4058, 0.1504, 0.5883], ["C", "2i", 0.4828, 0.2993, 0.6389], ["H", "2i", 0.035, 0.8888, 0.6418], ["H", "2i", -0.005, 0.3113, 0.3534], ["H", "2i", 0.0291, 0.2166, 0.8836], ["H", "2i", 0.1343, 0.7628, 0.53], ["H", "2i", 0.0895, 0.7413, 0.9176], ["H", "2i", 0.1079, 0.5691, 0.8164], ["H", "2i", 0.1284, 0.5738, 0.9761], ["H", "2i", 0.1847, 0.098, 0.8119], ["H", "2i", 0.1785, 0.4959, 0.5252], ["H", "2i", 0.1889, 0.0109, 0.472], ["H", "2i", 0.2226, 0.2982, 0.8087], ["H", "2i", 0.2822, 0.3527, 0.0369], ["H", "2i", 0.2916, 0.0842, 0.2744], ["H", "2i", 0.2966, 0.278, 0.2505], ["H", "2i", 0.4382, 0.585, 0.8699], ["H", "2i", 0.4633, 0.5404, 0.653], ["H", "2i", 0.4707, 0.0541, 0.6062], ["O", "2i", 0.2097, 0.5279, 0.2801], ["O", "2i", 0.2413, 0.8078, 0.2734], ["N", "2i", 0.4073, 0.6246, 0.1241], ["S", "2i", 0.209, 0.0895, 0.0713], ["S", "2i", 0.3238, 0.6676, 0.2586], ["S", "2i", 0.4164, 0.8218, 0.794], ["S", "2i", 0.4664, 0.7691, 0.052]], "relaxed_in": "r²SCAN+rVV10", "starting_structure": "a measured one from the Crystallography Open Database"}, "values": {"electron_mass_mₑ": 4.2, "electron_masses_by_direction_mₑ": {"at 20° from [101]": 2.4, "at 13° from [1−1−1]": 4.7, "at 20° from [110]": 12}, "electron_density_of_states_mass_mₑ": 4.3, "effective_density_of_conduction_states_at_300_K_per_cm3": 2.3e+20, "conduction_bottom_at": "zone-boundary point k = (0, 0.5, 0)", "distance_to_the_next_conduction_band_eV": 0.0, "hole_mass_mₑ": 7.5, "hole_masses_by_direction_mₑ": {"along [110]": 4.0, "at 11° from [1−10]": 8.1, "normal to the ab plane": 43}, "hole_density_of_states_mass_mₑ": 7.1, "effective_density_of_valence_states_at_300_K_per_cm3": 4.8e+20, "valence_top_at": "near k = (0.47, 0.11, 0.22)", "distance_to_the_next_valence_band_eV": 0.0}, "ground_state": {"method": "r²SCAN+rVV10", "program": "dft", "energy_above_hull_meV_per_atom": 190, "magnetic_order": "none"}, "notes_on_the_results": {"on_the_method": {"known_error": "We have no test on crystals of molecules or on bands as narrow as its electrons' and holes', whose masses depend strongly on the functional, and whose real carriers often hop as small polarons."}}, "run_times": {"this_property": ["r²SCAN+rVV10 single point with band energies, 6 runs (72 atoms, 18 k-points): from 8 s (bands at 1 k-point) to 83 s (bands at 276 k-points) on 16 vCPUs, summing to 4.7 min.", "BoltzTraP2, band interpolation and Boltzmann transport (72 atoms, 7 bands, 552 irreducible k-points): 4 s on 4 vCPUs (Intel Xeon).", "Together these used 75 vCPU-minutes."]}}